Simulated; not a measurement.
{"formula": "LiY5Mo2O12", "space_group": "Cm", "property": "relaxed structure and formation energy", "method": {"name": "r²SCAN+U (U = 2.7 eV on Mo)", "program": "our DFT code", "known_error": "On oxides and halides with a U in our tests, it missed measured formation enthalpies by 0.03 eV per atom and volumes by 1% on average. Its competing phases and elements may have used any of our builds. Put on one zero, their energies agreed within 0.13 meV per atom in nine of ten, but about one magnetic run in fifty ended in another state."}, "notes": ["The hull is built from a list of measured and predicted phases of these elements, in the same method. Most of those were relaxed by a learned potential and then loosely by DFT, which in a few left the potential's cell as it was.", "The energies of the metals with a U, and of O₂, F₂ and Cl₂, each have a shift that is fitted to measured formation enthalpies.", "A label such as Y1 counts that element's sites, in the structure's order.", "The formation energy is relative to bcc Li, hcp Y (ferromagnetic in r²SCAN, unlike the real metal; the moments lower that metal by about 40 meV per Y atom), Mo's fitted energy and O₂'s fitted energy.", "The relaxed crystal is itself among the listed phases, one from the Materials Project.", "In r²SCAN+U, our DFT code puts Mo₂O₃, of which our lists have no measured sample, 0.2 eV per Mo below a mixture of Mo and MoO₂, with the metal at its fitted energy. VASP, whose U acts on other orbitals, puts it 0.1 eV above. So the energy of a reaction in which trivalent Mo changes its valence is unsure by a few tenths of an eV per Mo, which can bear on the energy above the hull.", "Its gap is called direct or indirect in the zone of the magnetic cell, which is twice as large as the crystal's primitive cell and folds its bands.", "The gap in r²SCAN+U may be too narrow, but a U on Mo or W can also open a gap in a crystal that is really a metal.", "r²SCAN+U can choose the wrong magnetic order, or give one to a crystal that really has none."], "caution": "Some of these results are doubtful; see the notes after them.", "structure": {"cell": {"a": 12.374, "b": 5.803, "c": 7.472, "beta": 107.23}, "sites": [["Li", "2a", 0.002, 0, 0.0045], ["Y", "2a", 0.1529, 0, 0.7745], ["Y", "2a", 0.1648, 0, 0.3245], ["Y", "2a", 0.5376, 0, 0.4962], ["Y", "2a", 0.536, 0, 0.9649], ["Y", "2a", 0.8408, 0, 0.6315], ["Mo", "4b", 0.3421, 0.27, 0.1376], ["O", "2a", 0.3454, 0, 0.9566], ["O", "2a", 0.3476, 0, 0.331], ["O", "2a", 0.8408, 0, 0.3339], ["O", "2a", 0.846, 0, 0.9278], ["O", "4b", 0.0109, 0.247, 0.2072], ["O", "4b", 0.1764, 0.234, 0.0465], ["O", "4b", 0.1879, 0.2506, 0.5606], ["O", "4b", 0.4988, 0.2538, 0.7162]], "relaxed_in": "r²SCAN+U (U = 2.7 eV on Mo)", "before_relaxation": {"source": "a calculated one from the Materials Project", "space_group": "Cm", "cell": {"a": 12.549, "b": 6.003, "c": 7.41, "beta": 106.81}, "sites": [["Li", "2a", 0, 0, 0], ["Y", "2a", 0.15, 0, 0.7719], ["Y", "2a", 0.1635, 0, 0.3234], ["Y", "2a", 0.5397, 0, 0.4963], ["Y", "2a", 0.5404, 0, 0.9671], ["Y", "2a", 0.8394, 0, 0.6281], ["Mo", "4b", 0.3425, 0.2537, 0.1354], ["O", "2a", 0.3469, 0, 0.9465], ["O", "2a", 0.3479, 0, 0.3393], ["O", "2a", 0.839, 0, 0.3201], ["O", "2a", 0.8443, 0, 0.9336], ["O", "4b", 0.012, 0.2517, 0.21], ["O", "4b", 0.1754, 0.2275, 0.0465], ["O", "4b", 0.1886, 0.2522, 0.5607], ["O", "4b", 0.4985, 0.2559, 0.7167]]}}, "values": {"formation_energy_eV_per_atom": -3.236, "energy_above_hull_meV_per_atom": 47, "band_gap_eV": 1.62, "gap_is_direct": false, "least_direct_gap_eV": 1.64, "density_g_per_cm3": 5.41, "volume_Å3_per_atom": 12.81, "magnetic_order": "antiferromagnetic", "kind_of_order_is_decided_in_this_method": true, "net_moment_μB_per_formula_unit": 0.0, "dimensions_of_bonding": 3, "is_polar": true, "nearest_neighbours_Å": {"Li–O": 1.84, "Mo–O": 1.97, "Y–O": 2.2}, "neighbours": {"Li": "7 O (3 at 1.84 to 2.06 and 4 at 2.49 to 2.58 Å)", "Y1, Y2 and Y4": "7 O at 2.24 to 2.52 Å", "Y3": "7 O at 2.29 to 2.55 Å", "Y5": "6 O at 2.20 to 2.35 Å [YO₆ octahedron, angles 75 to 104°]", "Mo": "6 O at 1.97 to 2.12 Å and 1 Mo at 2.67 Å [MoO₆ octahedron, angles 83 to 98°]", "O1 and O2": "2 Mo at 2.08 to 2.12 Å and 2 Y at 2.25 to 2.37 Å", "O3": "2 Mo at 1.99 Å (84° apart) and 1 Y at 2.22 Å", "O4": "1 Li at 1.84 Å, 2 Mo at 2.07 Å and 1 Y at 2.20 Å", "O5": "1 Mo at 2.00 Å, 1 Li at 2.06 Å and 3 Y (1 at 2.34, 1 at 2.42 and 1 at 2.55 Å)", "O6": "1 Mo at 1.97 Å, 3 Y (1 at 2.27, 1 at 2.39 and 1 at 2.52 Å) and 1 Li at 2.49 Å", "O7": "4 Y (1 at 2.24, 2 at 2.29 and 1 at 2.32 Å)", "O8": "4 Y at 2.31 to 2.36 Å and 1 Li at 2.58 Å"}, "shortest_distances_of_other_pairs_Å": {"Li–Y": 2.63, "Li–Mo": 2.8, "Y–Mo": 3.32, "Y–Y": 3.41}, "lowest_mixture_of_other_formulas": [{"formula": "Y2O3", "space_group": "Ia-3", "share_of_atoms": 0.438, "formation_energy_eV_per_atom": -3.96, "structure_is_from": "the Materials Project"}, {"formula": "Y2Mo2O7", "space_group": "I4_1/a", "share_of_atoms": 0.412, "formation_energy_eV_per_atom": -2.962, "structure_is_from": "the Materials Project"}, {"formula": "Li4MoO5", "space_group": "C2/c", "share_of_atoms": 0.083, "formation_energy_eV_per_atom": -2.256, "structure_is_from": "OQMD"}, {"formula": "LiMoO2", "space_group": "R-3m", "share_of_atoms": 0.067, "formation_energy_eV_per_atom": -2.058, "structure_is_from": "the Materials Project"}], "energy_above_that_mixture_meV_per_atom": 44}, "notes_on_the_results": {"notes": ["DFT reaches this structure both by itself and after a learned potential has taken the relaxation's first steps. No distortion of lower symmetry was looked for, except any that an order of spins or orbitals brings, so the crystal may be unstable against one.", "Through its 7 O, Li shares faces with 5 Y, edges with 2 Mo, and corners with 4 Y and 2 Mo. Through its 6 to 7 O, each Y shares faces with 0 to 2 Li, edges with 2 to 7 Y and 0 to 2 Mo, and corners with 0 to 4 Li, 3 to 8 Y and 0 to 4 Mo. Through its 6 O, Mo shares edges with 1 Li, 4 Y and 2 Mo, and corners with 1 Li and 4 Y.", "The crystal lies 47 meV per atom above another structure of this formula, one from the Materials Project in space group P-1. That structure has a formation energy of −3.282 eV per atom and 12.7 Å³ per atom, and is listed with 20 atoms in its primitive cell. On its own mesh of k-points, that structure's gap is 1.8 eV in r²SCAN+U (a full calculation may find another magnetic order, and a gap that differs by about 1 eV).", "The Li₄MoO₅ in the mixture lies 11 meV per atom below a measured form, which is in space group P-1 (COD 1535531).", "Occupations of the d shells' natural orbitals, out of 1 for each spin, with U = 2.7 eV on Mo: Mo, majority 0.97, 0.89, 0.38, 0.33, 0.28 and minority 0.35, 0.32, 0.28, 0.23, 0.18.", "The electrons with a U may settle in several states, and this is the lowest that a search found in this cell.", "A U works against bonds between atoms of Mo or W, and favours moments in their place: in our tests with r²SCAN, it removed the pairs of MoO₂'s measured structure, and took the real La₂Mo₂O₇ from 9 to 67 meV per atom above the hull. This crystal has such bonds, so its energy above the hull is probably too high. Here such atoms have moments and lie near enough to bond, so those moments, the structure and any gap may be false."]}, "run_times": {"relaxation_and_ground_state": ["The learned potential PET-MAD, first guess at the structure, which DFT may not use (20 atoms): 14 s on 4 vCPUs (Intel Xeon).", "Our DFT code, r²SCAN+U single point, 15 runs (20 atoms): from 15 s (36 k-points, light settings) to 46 s (36 k-points, spin-polarised) on 4 vCPUs (Intel Xeon), summing to 7.9 min.", "Our DFT code, r²SCAN+U single point, 35 runs (spin-polarised): from 14 s (40 atoms, 12 k-points, light settings) to 2.6 min (40 atoms, 80 k-points) on 16 vCPUs, summing to 23 min.", "Our DFT code, r²SCAN+U search for the lowest filling of the orbitals, 4 runs (20 atoms, spin-polarised, light settings): from 2.9 min (18 k-points) to 6.6 min (15 k-points) on 4 vCPUs (Intel Xeon), summing to 16 min.", "Our DFT code, r²SCAN+U search for the lowest filling of the orbitals, 2 runs (40 atoms, 8 k-points, spin-polarised, light settings): 18 to 23 s each on 16 vCPUs (Intel Xeon).", "Our DFT code, r²SCAN+U relaxation, 11 runs: from 11 s (20 atoms, 36 k-points, 8 steps) to 1.8 min (20 atoms, 72 k-points, spin-polarised, 8 steps) on 16 vCPUs (Intel Xeon), summing to 9.6 min.", "Our DFT code, r²SCAN+U single point with band energies, 2 runs (40 atoms, 80 k-points, spin-polarised): 2.8 min (bands at 46 k-points) and 3.5 min (bands at 104 k-points) on 16 vCPUs (Intel Xeon).", "Together these used 12 vCPU-hours."]}}